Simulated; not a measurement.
{"formula": "BiScO3", "space_group": "R3c", "property": "Raman spectrum", "method": {"name": "harmonic modes at Γ, from force constants, Born charges and Raman tensors by perturbation theory in r²SCAN, with Placzek's formula for a powder's areas at 532 nm and 300 K, off resonance", "program": "The DFT code, with our own scripts for the modes, their symmetries and their areas", "known_error": "In our tests on 40 insulators, half of 110 measured Raman lines were met within 1.4%, and nine in ten within 7%; the line of largest area was the one that is measured strongest in 8 of 10 crystals (whose spectra we took from memory), and no efficiency was set against a measured one."}, "notes": ["Strongest means of largest area. Widths aren't calculated, and a narrow line may stand taller.", "Only a few kinds of bond are examined in naming a mode's motion, so it may also stretch others.", "Polar modes are given at their transverse frequencies, with only the Raman area that is scattered within about 15 cm⁻¹ of those. Their longitudinal and oblique waves scatter at other frequencies, and are left out of the lines, the total and the shares.", "The vibrations are calculated without spin–orbit coupling, which can shift them with such heavy atoms.", "Stability away from Γ wasn't calculated.", "The remaining notes are on the crystal's structure and ground state.", "With spin–orbit coupling a gap in r²SCAN is usually too narrow, so it needn't be nearer the real one than the gap without."], "caution": "Some of these results are doubtful; see the notes after them.", "structure": {"cell": {"a": 5.756, "c": 14.423}, "sites": [["Bi", "6a", 0, 0, 0], ["Sc", "6a", 0, 0, 0.2148], ["O", "18b", 0.1013, 0.359, 0.2772]], "relaxed_in": "r²SCAN", "starting_structure": "a calculated one from the Materials Project"}, "values": {"lines_allowed_by_symmetry": 13, "strongest_line_cm-1": 158, "strongest_line_percent_of_area": 26, "strongest_line_efficiency_1e-9_per_cm_per_sr": 830, "total_efficiency_1e-9_per_cm_per_sr": 3200, "lines": [{"frequency_cm-1": 76, "symmetry": "E", "area_percent_of_strongest": 84, "kinetic_energy_and_motion": "Bi 89%"}, {"frequency_cm-1": 145, "symmetry": "E", "area_percent_of_strongest": 74, "kinetic_energy_and_motion": "O 45%, Bi 34%, Sc 21%"}, {"frequency_cm-1": 158, "symmetry": "A1", "area_percent_of_strongest": 100, "kinetic_energy_and_motion": "O 65%, Bi 17%, Sc 17%"}, {"frequency_cm-1": 242, "symmetry": "A1", "area_percent_of_strongest": 8, "kinetic_energy_and_motion": "O 55%, Sc 33%"}, {"frequency_cm-1": 255, "symmetry": "E", "area_percent_of_strongest": 4, "kinetic_energy_and_motion": "O 88%"}, {"frequency_cm-1": 280, "symmetry": "E", "area_percent_of_strongest": 3, "kinetic_energy_and_motion": "Sc 53%, O 46%"}, {"frequency_cm-1": 315, "symmetry": "E", "area_percent_of_strongest": 18, "kinetic_energy_and_motion": "Sc 53%, O 44%; stretches Sc–O"}, {"frequency_cm-1": 327, "symmetry": "A1", "area_percent_of_strongest": 25, "kinetic_energy_and_motion": "O 67%, Sc 32%; stretches Sc–O"}, {"frequency_cm-1": 345, "symmetry": "E", "area_percent_of_strongest": 19, "kinetic_energy_and_motion": "O 78%, Sc 21%"}, {"frequency_cm-1": 368, "symmetry": "E", "area_percent_of_strongest": 4, "kinetic_energy_and_motion": "O 98%"}, {"frequency_cm-1": 470, "symmetry": "E", "area_percent_of_strongest": 4, "kinetic_energy_and_motion": "O 86%; stretches Sc–O"}, {"frequency_cm-1": 485, "symmetry": "E", "area_percent_of_strongest": 25, "kinetic_energy_and_motion": "O 92%; stretches Sc–O"}, {"frequency_cm-1": 522, "symmetry": "A1", "area_percent_of_strongest": 12, "kinetic_energy_and_motion": "O 96%; stretches Sc–O"}], "optical_modes_by_where_symmetry_allows_them": {"Raman and infrared": "4A1 + 9E", "neither Raman nor infrared": "5A2"}, "mean_electronic_permittivity": 5.43}, "ground_state": {"method": "r²SCAN", "program": "dft", "energy_above_hull_meV_per_atom": 27, "magnetic_order": "none"}, "notes_on_the_results": {"notes": ["The line at 76 cm⁻¹ is 84% as strong as the strongest, so a small error could make them change places.", "In the vibration at 158 cm⁻¹, with the largest move of an atom taken as 0.1 Å, the first-order changes of length include +0.01 to +0.02 Å for Sc–O (2.05 to 2.19 Å long) and −0.10 to +0.07 Å for Bi–O (2.26 to 2.56 Å long, and changing most at 2.56).", "The remaining notes are on the crystal's structure and ground state.", "Without spin–orbit coupling, a wide gap in r²SCAN of an oxide of Bi is typically within about 10% of the measured edge of absorption."]}, "run_times": {"this_property": ["r²SCAN DFPT Γ-point phonons, permittivity and Born charges with their ground state (10 atoms, 4×4×4 k-mesh, further k-points of its own for the field's response): 18 s on 16 vCPUs (AMD EPYC).", "r²SCAN DFPT Raman tensors and χ⁽²⁾ with their ground state (10 atoms, 3×3×3 k-mesh, 4×4×4 k-mesh for the density and further k-points of its own for the field's response): 60 s on 16 vCPUs (Intel Xeon).", "Together these used 21 vCPU-minutes."]}}